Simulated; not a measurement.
{"formula": "Ca2NiH6", "space_group": "Fm-3m", "property": "relaxed structure and formation energy", "method": {"name": "r²SCAN", "program": "dft", "known_error": "On magnetic metals in our tests, it missed measured formation enthalpies by 0.08 eV per atom and volumes by 2% on average. Its competing phases and elements may have used any of our builds. Put on one zero, their energies agreed within 0.13 meV per atom in nine of ten, but about one magnetic run in fifty ended in another state."}, "notes": ["A learned potential took the relaxation's first steps, and DFT finished it. No distortion of lower symmetry was looked for, except any that an order of spins or orbitals brings, so the crystal may be unstable against one.", "The hull is built from a list of measured and predicted phases of these elements, in the same method. Most of those were relaxed by a learned potential and then loosely by DFT, which in a few left the potential's cell as it was.", "In our tests the cohesive energies of 22 transition metals missed by 0.4 eV per atom on average, and a compound carries its elements' errors in proportion.", "The formation energy leaves out zero-point energy, which matters with so much hydrogen.", "The formation energy is relative to fcc Ca, ferromagnetic fcc Ni and H₂ molecules.", "r²SCAN can give a metal moments that are too large, or that the real one lacks, and can choose the wrong order."], "caution": "Some of these results are doubtful; see the notes after them.", "structure": {"cell": {"a": 7.001}, "sites": [["Ca", "8c", 0.25, 0.25, 0.25], ["Ni", "4a", 0, 0, 0], ["H", "24e", 0.2347, 0, 0]], "relaxed_in": "r²SCAN", "before_relaxation": {"source": "a calculated one from the Alexandria database", "space_group": "Fm-3m", "cell": {"a": 7.012}, "sites": [["Ca", "8c", 0.25, 0.25, 0.25], ["Ni", "4a", 0, 0, 0], ["H", "24e", 0.2331, 0, 0]]}}, "values": {"formation_energy_eV_per_atom": -0.521, "energy_above_hull_meV_per_atom": 29, "cohesive_energy_eV_per_atom": 3.06, "band_gap_eV": 0.0, "states_at_fermi_level_per_eV_per_atom": 0.016, "unenhanced_sommerfeld_coefficient_mJ_per_K2_per_mol_of_atoms": 0.04, "density_g_per_cm3": 2.8, "volume_Å3_per_atom": 9.53, "magnetic_order": "antiferromagnetic", "kind_of_order_is_decided_in_this_method": true, "net_moment_μB_per_formula_unit": 0.0, "dimensions_of_bonding": 3, "is_polar": false, "nearest_neighbours_Å": {"Ni–H": 1.64, "Ca–H": 2.48}, "neighbours": {"Ca": "12 H at 2.48 Å [CaH₁₂ cuboctahedron]", "Ni": "6 H at 1.64 Å [NiH₆ octahedron]", "H": "1 Ni at 1.64 Å and 4 Ca at 2.48 Å"}, "shortest_distances_of_other_pairs_Å": {"Ca–Ni": 3.03, "Ca–Ca": 3.5}, "lowest_mixture_of_other_formulas": [{"formula": "Ca3Ni2H9", "space_group": "P-3m1", "share_of_atoms": 0.778, "formation_energy_eV_per_atom": -0.532, "structure_is_from": "Alexandria"}, {"formula": "CaH2", "space_group": "Pnma", "share_of_atoms": 0.167, "formation_energy_eV_per_atom": -0.673, "structure_is_from": "the Materials Project"}, {"formula": "H2", "share_of_atoms": 0.056}], "energy_above_that_mixture_meV_per_atom": 5}, "notes_on_the_results": {"notes": ["The states at the Fermi level are averaged over about 0.1 eV. The mesh of k-points doesn't resolve so few, so they and the Sommerfeld coefficient are only rough.", "Through its 12 H, Ca shares faces with 6 Ca and 4 Ni, and corners with 12 Ca. Through its 6 H, Ni shares faces with 8 Ca.", "The crystal lies 29 meV per atom above another structure of this formula, one built by analogy with a form of Ba₂PtH₆, in space group I4/mmm. That structure has a formation energy of −0.550 eV per atom and 9.1 Å³ per atom, and is listed with 9 atoms in its primitive cell. On its own mesh of k-points, that structure's gap is zero in r²SCAN (a full calculation may find another magnetic order, and a gap that differs by about 1 eV).", "The relaxed crystal is itself among the listed phases, one built by analogy with a form of Ca₂FeH₆.", "In its magnetic order, a distortion strains the crystal by up to 1.0% and shifts atoms by up to 0.01 Å, which is averaged out in the structure that is given.", "Any gap is under 0.05 eV, as the valence and conduction bands touch or nearly do.", "Its bands, in r²SCAN, touch or overlap only slightly, and that functional can close a real gap."]}, "run_times": {"relaxation_and_ground_state": ["The learned potential PET-OMat, first guess at the structure, which DFT may not use (9 atoms): 12 s on 4 vCPUs (Intel Xeon).", "r²SCAN single point, 8 runs: from 6 s (9 atoms, 8×8×8 k-mesh, light settings) to 23 s (18 atoms, 256 k-points, spin-polarised, light settings) on 4 vCPUs (Intel Xeon), summing to 1.8 min.", "r²SCAN single point, 3 runs (spin-polarised): from 3 s (18 atoms, 256 k-points, light settings) to 17 s (18 atoms, 490 k-points) on 16 vCPUs, summing to 25 s.", "r²SCAN relaxation, 2 runs (9 atoms, 432 k-points, spin-polarised, 5 steps): 11 to 14 s each on 4 vCPUs (Intel Xeon).", "r²SCAN relaxation (18 atoms, 216 k-points, spin-polarised, 5 steps): 10 s on 16 vCPUs (Intel Xeon).", "r²SCAN single point with band energies, 3 runs (18 atoms, 490 k-points, spin-polarised): from 15 s (bands at 13 k-points) to 39 s (bands at 414 k-points) on 16 vCPUs (Intel Xeon), summing to 76 s.", "Together these used 39 vCPU-minutes."]}}